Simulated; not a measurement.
{"formula": "TaNb2Ga", "space_group": "P4/mmm", "property": "electric field gradients and quadrupole couplings", "method": {"name": "r²SCAN", "program": "dft", "known_error": "In our tests on 74 crystals, 83 quadrupole couplings of various elements lay typically 10% from the measured ones, and within 25% four times in five, though small ones can be far off."}, "notes": ["The gradients are for atoms at rest. Vzz is the tensor's principal value of largest size. A coupling is the size of eQVzz/h, for the isotope's tabulated quadrupole moment Q (Stone, IAEA, INDC(NDS)-0833, 2021).", "Spin–orbit coupling is left out, which can move the gradients at and beside Ta. In our tests it moved some heavy elements' by next to nothing, and Bi's in Bi₂Se₃ by over half."], "caution": "Some of these results are doubtful; see the notes after them.", "values": {"sites": {"Ta": {"Vzz_1e21_V_per_m2": 6.54, "asymmetry": 0.0, "isotope": "181Ta", "quadrupole_coupling_size_MHz": 502, "highest_NQR_line_MHz": 108}, "Nb": {"Vzz_1e21_V_per_m2": 2.41, "asymmetry": 0.0, "isotope": "93Nb", "quadrupole_coupling_size_MHz": 18.6, "highest_NQR_line_MHz": 3.11}, "Ga": {"Vzz_1e21_V_per_m2": -2.52, "asymmetry": 0.0, "Vzz_axis": "along c (towards a neighbouring Ta)", "isotope": "69Ga", "quadrupole_coupling_size_MHz": 10.4, "highest_NQR_line_MHz": 5.22}}}, "structure": {"cell": {"a": 3.388, "c": 5.983}, "sites": [["Ta", "1a", 0, 0, 0], ["Nb", "2h", 0.5, 0.5, 0.2603], ["Ga", "1b", 0, 0, 0.5]], "relaxed_in": "r²SCAN", "starting_structure": "a calculated one from the Alexandria database"}, "ground_state": {"method": "r²SCAN", "program": "dft", "energy_above_hull_meV_per_atom": 47, "magnetic_order": "none"}, "notes_on_the_results": {"notes": ["By Löwdin's projections, Ga's p orbital along the axis of Vzz holds 0.91 electrons, and the two across it 0.81 each on average. These counts move charge from anions to cations, so they compare only between sites with like neighbours, and to about 0.03 electron. In our tests an imbalance of under 0.2 electron followed the gradient poorly.", "At Ta and Nb, a coarser mesh of k-points may change the gradient by up to a quarter, or by 0.04 × 10²¹ V/m² where it is small."]}, "run_times": {"this_property": ["r²SCAN single point with electric field gradients (4 atoms, 13,754 k-points): 12 s on 16 vCPUs (AMD EPYC).", "r²SCAN single point with electric field gradients (4 atoms, 5,776 k-points): 22 s on 4 vCPUs (AMD EPYC).", "r²SCAN single point (4 atoms, 3,072 k-points): 14 s on 4 vCPUs (AMD EPYC).", "Together these used 5.6 vCPU-minutes."]}}